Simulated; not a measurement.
{"formula": "Sr6N3HCl2", "space_group": "P-3m1", "property": "relaxed structure and formation energy", "method": {"name": "r²SCAN", "program": "dft", "known_error": "On compounds other than oxides and halides in our tests, it missed measured formation enthalpies by 0.06 eV per atom and volumes by 1.6% on average. Its competing phases and elements may have used any of our builds. Put on one zero, their energies agreed within 0.13 meV per atom in nine of ten, but about one magnetic run in fifty ended in another state."}, "notes": ["A learned potential took the relaxation's first steps, and DFT finished it. No distortion of lower symmetry was looked for, except any that an order of spins or orbitals brings, so the crystal may be unstable against one.", "The hull is built from a list of measured and predicted phases of these elements, in the same method. Most of those were relaxed by a learned potential and then loosely by DFT, which in a few left the potential's cell as it was.", "A label such as Sr1 counts that element's sites, in the structure's order.", "Our list of phases has no other structure of this formula, so none was compared.", "The gap in r²SCAN is typically 20 to 30% too narrow, by our tests."], "values": {"formation_energy_eV_per_atom": -1.374, "energy_above_hull_meV_per_atom": 1, "cohesive_energy_eV_per_atom": 3.88, "band_gap_eV": 2.23, "gap_is_direct": true, "least_direct_gap_eV": 2.23, "density_g_per_cm3": 4.03, "volume_Å3_per_atom": 21.94, "magnetic_order": "none", "dimensions_of_bonding": 3, "is_polar": false, "nearest_neighbours_Å": {"Sr–N": 2.6, "Sr–H": 2.85, "Sr–Cl": 3.12}, "neighbours": {"Sr1 and Sr2": "3 N at 2.60 to 2.61 Å and 3 Cl at 3.12 Å [SrN₃Cl₃ octahedron, angles 76 to 96°]", "Sr3": "3 N at 2.61 Å and 3 H at 2.85 Å [SrN₃H₃ octahedron, uneven bonds, angles 85 to 96°]", "N1 and N2": "6 Sr at 2.60 to 2.61 Å", "H": "6 Sr at 2.85 Å", "Cl": "6 Sr at 3.12 Å"}, "shortest_distances_of_other_pairs_Å": {"Sr–Sr": 3.5}, "lowest_mixture_of_other_formulas": [{"formula": "Sr2NCl", "space_group": "R-3m", "share_of_atoms": 0.667, "formation_energy_eV_per_atom": -1.68, "structure_is_from": "the Materials Project"}, {"formula": "Sr2NH", "space_group": "R-3m", "share_of_atoms": 0.333, "formation_energy_eV_per_atom": -0.766, "structure_is_from": "the Materials Project"}], "energy_above_that_mixture_meV_per_atom": 1}, "structure": {"cell": {"a": 3.863, "c": 20.376}, "sites": [["Sr", "2c", 0, 0, 0.2806], ["Sr", "2d", "1/3", "2/3", 0.0661], ["Sr", "2d", "1/3", "2/3", 0.5873], ["N", "1a", 0, 0, 0], ["N", "2d", "1/3", "2/3", 0.3464], ["H", "1b", 0, 0, 0.5], ["Cl", "2d", "1/3", "2/3", 0.8267]], "relaxed_in": "r²SCAN", "before_relaxation": {"source": "a calculated one, made by putting other elements into a structure from the Materials Project or the Crystallography Open Database and relaxing it with the learned potential PET-OMat", "space_group": "P-3m1", "cell": {"a": 3.887, "c": 20.548}, "sites": [["Sr", "2c", 0, 0, 0.2812], ["Sr", "2d", "1/3", "2/3", 0.066], ["Sr", "2d", "1/3", "2/3", 0.587], ["N", "1a", 0, 0, 0], ["N", "2d", "1/3", "2/3", 0.3469], ["H", "1b", 0, 0, 0.5], ["Cl", "2d", "1/3", "2/3", 0.8263]]}}, "notes_on_the_results": {"notes": ["Through their 3 N and 3 Cl, Sr1 and Sr2 each share edges with 12 Sr, and corners with 6 Sr (Sr–N/Cl–Sr 180°). Through its 3 N and 3 H, Sr3 shares edges with 12 Sr, and corners with 6 Sr (Sr–N/H–Sr 180°).", "The formation energy is relative to fcc Sr (ferromagnetic in r²SCAN, unlike the real metal; the moments lower that metal by about 8 meV per Sr atom), N₂ molecules, H₂ molecules and Cl₂ molecules.", "No moments survive from a start with parallel spins.", "The band gap is direct, at L."]}, "run_times": {"relaxation_and_ground_state": ["The learned potential PET-MAD, first guess at the structure, which DFT may not use (12 atoms): 18 s on 4 vCPUs (Intel Xeon).", "r²SCAN single point (12 atoms, 36 k-points, spin-polarised): 15 s on 4 vCPUs (Intel Xeon Platinum 8488C).", "r²SCAN relaxation, 2 runs (12 atoms): 6 s (36 k-points, 5 steps) and 13 s (200 k-points, 2 steps) on 4 vCPUs (Intel Xeon 6975P-C).", "r²SCAN single point with band energies, 2 runs (12 atoms, 36 k-points): 8 s (bands at 24 k-points) and 10 s (bands at 42 k-points) on 4 vCPUs (Intel Xeon).", "Together these used 4.7 vCPU-minutes."]}}